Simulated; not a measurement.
{"formula": "CaIrPtGa2", "space_group": "P4/nmm", "property": "electric field gradients and quadrupole couplings", "method": {"name": "r²SCAN", "program": "dft", "known_error": "These runs use's own PAW data, which differ from the ground state's."}, "notes": ["The gradients are for atoms at rest. Vzz is the tensor's principal value of largest size. A coupling is the size of eQVzz/h, for the isotope's tabulated quadrupole moment Q (Stone, IAEA, INDC(NDS)-0833, 2021). A site's number counts its element's sites in the structure's order.", "Spin–orbit coupling is left out, which can move the gradients at and beside Ir and Pt. In our tests it moved some heavy elements' by next to nothing, and Bi's in Bi₂Se₃ by over half.", "We haven't compared a gradient at Pt with measurement, so the known error doesn't cover it."], "caution": "Some of these results are doubtful; see the notes after them.", "values": {"sites": {"Ca": {"Vzz_1e21_V_per_m2": 1.82, "asymmetry": 0.0, "isotope": "43Ca", "quadrupole_coupling_size_MHz": 1.79, "highest_NQR_line_MHz": 0.384}, "Ir": {"Vzz_1e21_V_per_m2": -14.8, "asymmetry": 0.0, "Vzz_axis": "along c (towards a neighbouring Ga)", "isotope": "191Ir", "quadrupole_coupling_size_MHz": 292, "highest_NQR_line_MHz": 146}, "Pt": {"Vzz_1e21_V_per_m2": 15.9, "asymmetry": 0.0}, "Ga1": {"Vzz_1e21_V_per_m2": -1.62, "asymmetry": 0.0, "isotope": "69Ga", "quadrupole_coupling_size_MHz": 6.71, "highest_NQR_line_MHz": 3.36}, "Ga2": {"Vzz_1e21_V_per_m2": -7.91, "asymmetry": 0.0, "isotope": "69Ga", "quadrupole_coupling_size_MHz": 32.7, "highest_NQR_line_MHz": 16.4}}}, "structure": {"origin_choice": 2, "cell": {"a": 4.148, "c": 10.618}, "sites": [["Ca", "2c", 0.25, 0.25, 0.2555], ["Ir", "2c", 0.25, 0.25, 0.6339], ["Pt", "2a", 0.75, 0.25, 0], ["Ga", "2b", 0.75, 0.25, 0.5], ["Ga", "2c", 0.25, 0.25, 0.8643]], "relaxed_in": "r²SCAN", "starting_structure": "a calculated one from the Open Quantum Materials Database"}, "ground_state": {"method": "r²SCAN", "program": "dft", "energy_above_hull_meV_per_atom": 28, "magnetic_order": "none"}, "notes_on_the_results": {"notes": ["By Löwdin's projections in the DFT code, Ir's d orbitals hold 8.24 electrons, and dxy + dx²−y² − (dxz + dyz)/2 − dz² is +0.11, with z along the axis of Vzz. These counts move charge from anions to cations, so they compare only between sites with like neighbours, and to about 0.03 electron. A positive imbalance makes Vzz more positive, but uneven p orbitals, which aren't counted, often outweigh it.", "The gradient at Pt is what is left of large parts that cancel.", "The gradient at Ir is less sure than the known error says.", "At Ca, Pt, Ga1 and Ga2, a coarser mesh of k-points may change the gradient by up to a quarter, or by 0.04 × 10²¹ V/m² where it is small.", "The remaining notes are on the crystal's structure and ground state.", "The crystal lies 28 meV per atom above another structure of this formula, one from OQMD in space group P4/nmm too but with its atoms arranged differently."]}, "run_times": {"this_property": ["r²SCAN single point with electric field gradients (10 atoms, 2,250 k-points): 3.5 min on 4 vCPUs (Intel Xeon).", "r²SCAN single point with electric field gradients on a coarser k-mesh as a check (10 atoms, 968 k-points): 69 s on 4 vCPUs (Intel Xeon).", "r²SCAN single point (10 atoms, 486 k-points): 39 s on 4 vCPUs (Intel Xeon).", "Together these used 21 vCPU-minutes."]}}